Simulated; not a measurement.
{"formula": "Na3MoH8", "space_group": "I-42m", "property": "relaxed structure and formation energy", "method": {"name": "r²SCAN", "program": "dft", "known_error": "On compounds other than oxides and halides in our tests, it missed measured formation enthalpies by 0.06 eV per atom and volumes by 1.6% on average. Its competing phases and elements may have used any of our builds. Put on one zero, their energies agreed within 0.13 meV per atom in nine of ten, but about one magnetic run in fifty ended in another state."}, "notes": ["A learned potential took the relaxation's first steps, and DFT finished it. No distortion of lower symmetry was looked for, except any that an order of spins or orbitals brings, so the crystal may be unstable against one.", "The hull is built from a list of measured and predicted phases of these elements, in the same method. Most of those were relaxed by a learned potential and then loosely by DFT, which in a few left the potential's cell as it was.", "In our tests the cohesive energies of 22 transition metals missed by 0.4 eV per atom on average, and a compound carries its elements' errors in proportion.", "The formation energy leaves out zero-point energy, which matters with so much hydrogen.", "A label such as Na1 counts that element's sites, in the structure's order.", "The formation energy is relative to bcc Na, bcc Mo and H₂ molecules.", "Our list of phases has no other structure of this formula, so none was compared.", "Its gap is called direct or indirect in the zone of the magnetic cell, which is twice as large as the crystal's primitive cell and folds its bands.", "r²SCAN can choose the wrong magnetic order, or give one to a crystal that really has none."], "caution": "Some of these results are doubtful; see the notes after them.", "structure": {"cell": {"a": 5.554, "c": 8.073}, "sites": [["Na", "2a", 0, 0, 0], ["Na", "4d", 0, 0.5, 0.25], ["Mo", "2b", 0, 0, 0.5], ["H", "8i", 0.122, 0.122, 0.3201], ["H", "8i", 0.2197, 0.2197, 0.5589]], "relaxed_in": "r²SCAN", "before_relaxation": {"source": "a calculated one from the Alexandria database", "space_group": "I-42m", "cell": {"a": 5.56, "c": 7.969}, "sites": [["Na", "2a", 0, 0, 0], ["Na", "4d", 0, 0.5, 0.25], ["Mo", "2b", 0, 0, 0.5], ["H", "8i", 0.1219, 0.1219, 0.3166], ["H", "8i", 0.2205, 0.2205, 0.5593]]}}, "values": {"formation_energy_eV_per_atom": -0.22, "energy_above_hull_meV_per_atom": 0, "cohesive_energy_eV_per_atom": 2.52, "band_gap_eV": 1.93, "gap_is_direct": false, "least_direct_gap_eV": 2.05, "density_g_per_cm3": 2.31, "volume_Å3_per_atom": 10.38, "magnetic_order": "antiferromagnetic", "kind_of_order_is_decided_in_this_method": true, "net_moment_μB_per_formula_unit": 0.0, "dimensions_of_bonding": 3, "is_polar": false, "nearest_neighbours_Å": {"Mo–H": 1.74, "Na–H": 2.25}, "neighbours": {"Na1": "8 H (4 at 2.25 and 4 at 2.76 Å)", "Na2": "8 H (4 at 2.28 and 4 at 2.51 Å)", "Mo": "8 H (4 at 1.74 and 4 at 1.79 Å) [MoH₈ triangular dodecahedron]", "H1": "1 Mo at 1.74 Å and 3 Na (2 at 2.28 and 1 at 2.76 Å)", "H2": "1 Mo at 1.79 Å and 3 Na (1 at 2.25 and 2 at 2.51 Å)"}, "shortest_distances_of_other_pairs_Å": {"Na–Na": 3.43, "Na–Mo": 3.43}, "lowest_mixture_of_other_formulas": [{"formula": "NaH", "space_group": "Fm-3m", "share_of_atoms": 0.5, "formation_energy_eV_per_atom": -0.288, "structure_is_from": "the Materials Project"}, {"formula": "H2", "share_of_atoms": 0.312}, {"formula": "Mo4H5", "space_group": "P-3m1", "share_of_atoms": 0.188, "formation_energy_eV_per_atom": 0.0, "structure_is_from": "our own calculations"}], "energy_above_that_mixture_meV_per_atom": -76}, "notes_on_the_results": {"notes": ["Through its 8 H, Na1 shares edges with 8 Na and 2 Mo, and corners with 4 Mo. Through its 8 H, Na2 shares edges with 8 Na and 4 Mo. Through its 8 H, Mo shares edges with 10 Na, and corners with 4 Na.", "The relaxed crystal is itself among the listed phases, one from Alexandria.", "Without a U, the gap in r²SCAN of a compound with moments on an open d shell can be several times too narrow."]}, "run_times": {"relaxation_and_ground_state": ["The learned potential PET-MAD, first guess at the structure, which DFT may not use (12 atoms): 11 s on 4 vCPUs (Intel Xeon).", "r²SCAN single point, 9 runs: from 4 s (12 atoms, 75 k-points, light settings) to 11 s (12 atoms, 432 k-points, spin-polarised) on 4 vCPUs, summing to 67 s.", "r²SCAN single point (24 atoms, 216 k-points, spin-polarised): 9 s on 16 vCPUs (AMD EPYC).", "r²SCAN relaxation (12 atoms, 75 k-points, spin-polarised, 7 steps): 12 s on 4 vCPUs (AMD EPYC).", "r²SCAN single point with band energies, 3 runs (24 atoms, 216 k-points, spin-polarised): from 9 s (bands at 8 k-points) to 16 s (bands at 34 k-points) on 16 vCPUs, summing to 39 s.", "Together these used 19 vCPU-minutes."]}}